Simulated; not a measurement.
{"material": "amorphous SiO₂/largely crystalline HfO₂ with an oxide layer of 75% Ca and 25% Ti", "family": "dipole layers between amorphous silica and largely crystalline hafnia", "design": {"dopant": "Ti", "codopant": "Ca", "share": 75}, "added_cations_1e14_per_cm2": {"Ca": 5.44, "Ti": 1.81}, "method": "Learned potentials made this structure. NEP89 quenched the two films, and PET-MAD relaxed them, and then, with every mass set to 25 u, melted the middle of the stack at 5000 K, held it at 3200 K for 4.5 ps, cooled it to 1400 K in 9 ps and then to 100 K, and relaxed it. r²SCAN at 500 eV (PAW, Γ point, dipole correction) then relaxed it for up to 12 steps, towards 0.12 eV/Å. Atoms tagged 0 stayed where the potentials put them, and those tagged 2 moved as one body. The undoped stacks' and crystalline oxides' values were calculated beforehand in the DFT code, with the same PAW files. A threshold shift is the vacuum step of a blank, which is the same stack with a layer of HfO₂, less this stack's.", "check_against_measurements": "This method missed its check: for six elements, differences between mean shifts were 0.32 V off, where 0.25 was allowed and predicting no change gives 0.44. That supports a large change's direction, and not its size. The other quantities are unchecked. No measured shift was compared for Ca. Measured with Ti alone, in other stacks: about +0.25 V for 1 nm of its oxide (Maeng et al., Applied Physics Letters 96, 082905, 2010).", "limits": "There is no silicon channel, gate metal or fixed charge, and the layer was put at the interface by hand. The potentials have no explicit long-range electrostatics. PET-MAD's energies favour large dipoles more than r²SCAN's do, so it probably exaggerates differences between layers. The slab's free faces can set its gap. The melt's height is fixed by an assumed volume for each oxide, which the added thickness mostly repeats.", "note": "This is one small glass. Its step scatters from glass to glass by 0.6 to 1.2 V, depending on the layer, so only the mean of many is a prediction. A state's shares are as the DFT code divides it among the atoms, and another division would give other shares.", "zero_of_the_shifts": "The blank only adds HfO₂ to HfO₂, which should shift nothing, yet its vacuum step lies 0.26 ± 0.05 V from that of the stack with no layer, for an unknown cause. So the zero of these shifts is unsure by about that much, and those from the blank were mostly more negative than the measured ones.", "threshold_shift_of_all_cells_V": {"mean": -0.563, "standard_error": 0.072, "cells": 128, "mean_from_the_stack_with_no_layer": -0.298}, "r2SCAN": {"vacuum_step_hafnia_less_silica_eV": -0.99, "slab_gap_eV": 3.11, "highest_filled_state_shares": {"O": 0.95, "Si": 0.0, "Hf": 0.05, "Ca": 0.0, "Ti": 0.0}, "lowest_empty_state_shares": {"O": 0.21, "Si": 0.02, "Hf": 0.0, "Ca": 0.01, "Ti": 0.76}, "threshold_shift_V": -0.305, "largest_force_left_eV_per_angstrom": 0.634, "dopants": {"Ca": {"effective_coordination_number": 4.87, "oxygen_bond_angstrom": 2.347, "share_of_its_oxygens_on_Si": 0.55, "share_of_its_oxygens_on_Hf": 0.72}, "Ti": {"effective_coordination_number": 4.23, "oxygen_bond_angstrom": 1.885, "share_of_its_oxygens_on_Si": 0.6, "share_of_its_oxygens_on_Hf": 0.4}}, "Si_O_Si_bridges": 38, "oxygens_on_one_Si": 20, "O_O_bonds": 0}, "structure_from_the_learned_potentials": {"cell_angstrom": [10.5, 10.5, 29.0], "elements": "O O Si O O O O Si O O O Si O O O Si O Si Si O O O O O O O Si O Si Si O O O Si O O Si O Si O Si O O O O Si O O Si O Si O O O O Si O O Si O O Si Si O O Si Si O Si Si O O O O Hf O O O O O O O O O Hf Hf O Hf Hf O O Hf O Hf O O O Hf O Hf Hf O O O O O O Hf Hf O O O Hf Hf O O Hf O Hf O O Hf O O O Hf O O O O Hf Hf O Hf O O O Hf O O O O Hf Hf Ca Ca Ti Ca O Ca O O O O Ca O O O Ca Ti O O", "tags": "100010011000011001001011001001101010111110011001111100111000010011110011221211122212221211122112112121212221221112121211222212211112221121112121111111111111111111", "positions_angstrom": [[6.406, 9.216, 10.056], [10.329, 9.98, 5.613], [3.38, 1.358, 6.316], [6.757, 5.049, 8.51], [0.517, 9.12, 10.189], [6.169, 8.656, 5.813], [4.841, 9.188, 7.995], [3.381, 9.088, 12.198], [3.817, 7.256, 15.306], [3.032, 5.545, 5.388], [8.821, 7.913, 5.689], [7.364, 7.682, 6.356], [7.902, 3.769, 6.541], [8.238, 7.464, 10.379], [3.019, 2.098, 10.519], [0.332, 0.782, 6.432], [10.494, 8.426, 7.721], [4.056, 2.123, 9.353], [10.331, 9.633, 8.811], [9.469, 2.91, 8.537], [9.057, 4.899, 10.173], [4.723, 3.605, 9.137], [5.449, 5.504, 10.817], [5.258, 0.943, 9.672], [10.488, 4.592, 6.833], [1.016, 7.548, 5.422], [10.111, 3.746, 9.786], [3.54, 8.05, 6.05], [9.413, 3.357, 6.977], [4.924, 7.206, 14.12], [0.184, 0.978, 12.908], [0.295, 0.471, 8.035], [10.482, 2.791, 11.02], [10.304, 8.426, 6.091], [4.558, 8.218, 12.895], [1.853, 0.997, 5.996], [0.545, 8.221, 11.557], [6.332, 7.58, 14.799], [5.447, 2.905, 14.476], [8.653, 2.005, 15.851], [9.617, 10.335, 13.381], [9.912, 2.078, 6.109], [6.963, 6.157, 6.053], [6.837, 3.479, 10.79], [0.927, 4.565, 9.307], [3.625, 4.202, 6.154], [1.872, 6.428, 7.554], [3.007, 10.33, 13.162], [7.703, 8.565, 9.357], [3.875, 9.446, 10.646], [5.98, 4.378, 9.748], [10.141, 8.898, 12.736], [3.558, 1.579, 7.923], [3.666, 2.724, 5.465], [3.893, 3.205, 14.898], [4.99, 9.807, 9.525], [5.411, 2.855, 12.828], [4.324, 0.111, 5.849], [2.386, 6.914, 6.07], [5.187, 4.408, 6.522], [7.48, 7.823, 7.956], [8.877, 6.178, 11.092], [4.714, 9.126, 6.394], [2.556, 3.998, 7.378], [10.356, 6.73, 11.524], [0.014, 2.583, 12.635], [6.495, 4.593, 18.273], [9.86, 10.009, 14.982], [6.7, 4.818, 6.899], [1.29, 4.928, 7.789], [1.233, 1.845, 15.82], [8.747, 9.799, 9.184], [6.379, 5.758, 23.548], [1.129, 8.512, 21.787], [10.224, 2.004, 17.191], [1.12, 5.784, 21.596], [1.244, 3.295, 13.412], [2.683, 6.461, 18.316], [6.52, 3.167, 17.584], [4.633, 8.514, 21.775], [4.631, 0.539, 21.59], [6.379, 0.508, 23.543], [5.06, 7.839, 18.837], [2.876, 5.759, 23.542], [9.881, 9.632, 22.085], [8.127, 1.795, 23.18], [9.026, 3.008, 13.123], [8.128, 7.044, 23.177], [1.296, 0.469, 19.499], [10.02, 9.936, 20.04], [0.941, 8.052, 16.339], [4.629, 1.796, 23.174], [4.627, 3.262, 21.785], [4.366, 9.845, 18.944], [3.016, 4.439, 19.938], [9.878, 8.196, 23.612], [3.308, 9.126, 17.186], [8.956, 6.276, 19.455], [6.376, 8.199, 23.599], [4.357, 6.11, 19.429], [4.628, 7.049, 23.169], [3.034, 1.043, 18.791], [6.376, 2.949, 23.609], [6.311, 9.79, 19.964], [1.124, 3.26, 21.784], [9.876, 5.755, 23.548], [8.135, 8.509, 21.787], [9.611, 9.127, 16.771], [9.874, 4.378, 22.077], [9.875, 2.947, 23.605], [10.194, 4.003, 16.42], [9.907, 4.589, 19.996], [8.611, 3.775, 14.862], [2.875, 4.38, 22.077], [8.841, 7.476, 16.065], [2.882, 8.198, 23.598], [10.405, 6.098, 16.141], [9.882, 0.506, 23.556], [2.026, 3.687, 15.455], [0.654, 2.462, 18.945], [2.876, 2.948, 23.604], [2.882, 9.631, 22.073], [8.134, 0.533, 21.599], [4.63, 5.784, 21.592], [0.045, 6.116, 18.203], [1.127, 1.795, 23.176], [2.883, 0.507, 23.541], [0.391, 0.048, 17.614], [2.353, 3.812, 17.413], [6.106, 4.619, 19.855], [8.159, 10.178, 19.393], [6.379, 4.38, 22.079], [8.125, 3.255, 21.785], [1.126, 7.046, 23.176], [8.51, 1.383, 18.397], [7.708, 9.841, 17.13], [8.126, 5.783, 21.595], [1.264, 4.512, 18.967], [5.187, 5.383, 17.704], [2.661, 9.464, 20.001], [1.124, 0.537, 21.595], [8.125, 0.035, 12.907], [6.385, 9.631, 22.074], [6.957, 1.272, 16.87], [2.019, 10.282, 15.482], [6.647, 7.585, 17.043], [2.703, 7.463, 16.756], [3.095, 2.027, 12.607], [5.067, 5.73, 13.404], [8.283, 7.538, 13.832], [2.079, 8.107, 12.002], [6.642, 4.032, 14.689], [5.378, 0.741, 17.901], [5.916, 1.533, 15.151], [4.186, 2.778, 18.431], [7.824, 5.806, 12.298], [8.694, 8.178, 18.752], [7.779, 5.56, 18.026], [6.918, 1.369, 11.587], [6.164, 4.787, 12.319], [1.723, 5.68, 15.538], [9.353, 5.568, 14.518]]}, "structure_after_r2SCAN": {"cell_angstrom": [10.5, 10.5, 29.0], "elements": "O O Si O O O O Si O O O Si O O O Si O Si Si O O O O O O O Si O Si Si O O O Si O O Si O Si O Si O O O O Si O O Si O Si O O O O Si O O Si O O Si Si O O Si Si O Si Si O O O O Hf O O O O O O O O O Hf Hf O Hf Hf O O Hf O Hf O O O Hf O Hf Hf O O O O O O Hf Hf O O O Hf Hf O O Hf O Hf O O Hf O O O Hf O O O O Hf Hf O Hf O O O Hf O O O O Hf Hf Ca Ca Ti Ca O Ca O O O O Ca O O O Ca Ti O O", "tags": "100010011000011001001011001001101010111110011001111100111000010011110011221211122212221211122112112121212221221112121211222212211112221121112121111111111111111111", "positions_angstrom": [[6.401, 9.18, 10.047], [10.329, 9.98, 5.613], [3.38, 1.358, 6.316], [6.757, 5.049, 8.51], [0.516, 9.152, 10.201], [6.169, 8.656, 5.813], [4.841, 9.188, 7.995], [3.387, 9.205, 12.156], [3.91, 7.561, 15.472], [3.032, 5.545, 5.388], [8.821, 7.913, 5.689], [7.364, 7.682, 6.356], [7.902, 3.769, 6.541], [8.317, 7.507, 10.33], [2.977, 2.114, 10.448], [0.332, 0.782, 6.432], [10.494, 8.426, 7.721], [4.075, 2.113, 9.342], [10.331, 9.633, 8.811], [9.469, 2.91, 8.537], [9.09, 4.906, 10.27], [4.723, 3.605, 9.137], [5.365, 5.624, 10.735], [5.262, 0.955, 9.656], [10.488, 4.592, 6.833], [1.016, 7.548, 5.422], [10.108, 3.764, 9.766], [3.54, 8.05, 6.05], [9.413, 3.357, 6.977], [4.936, 7.458, 14.196], [0.253, 1.115, 12.911], [0.295, 0.471, 8.035], [10.49, 2.732, 10.925], [10.304, 8.426, 6.091], [4.569, 8.458, 12.972], [1.853, 0.997, 5.996], [0.579, 8.295, 11.593], [6.385, 7.826, 14.78], [5.514, 3.219, 14.451], [8.842, 2.347, 15.661], [9.804, 10.448, 13.532], [9.912, 2.078, 6.109], [6.963, 6.157, 6.053], [6.792, 3.618, 10.884], [0.916, 4.594, 9.304], [3.625, 4.202, 6.154], [1.872, 6.428, 7.554], [3.009, 10.499, 13.041], [7.709, 8.59, 9.336], [3.876, 9.458, 10.604], [5.95, 4.421, 9.759], [10.256, 9.032, 12.796], [3.558, 1.579, 7.923], [3.666, 2.724, 5.465], [4.072, 3.483, 15.14], [5.017, 9.831, 9.515], [5.234, 3.217, 12.84], [4.324, 0.111, 5.849], [2.386, 6.914, 6.07], [5.187, 4.408, 6.522], [7.48, 7.823, 7.956], [8.895, 6.241, 11.114], [4.714, 9.126, 6.394], [2.556, 3.998, 7.378], [10.348, 6.826, 11.592], [0.056, 2.684, 12.535], [6.623, 4.886, 17.963], [10.257, 10.267, 15.082], [6.7, 4.818, 6.899], [1.29, 4.928, 7.789], [1.527, 2.191, 15.681], [8.746, 9.822, 9.15], [6.631, 6.03, 23.289], [1.381, 8.784, 21.528], [10.464, 2.35, 16.955], [1.373, 6.056, 21.337], [1.298, 3.471, 13.204], [2.672, 6.876, 18.484], [6.623, 3.415, 17.358], [4.885, 8.786, 21.516], [4.883, 0.811, 21.332], [6.631, 0.78, 23.284], [4.917, 8.192, 18.303], [3.128, 6.031, 23.283], [10.134, 9.904, 21.826], [8.379, 2.067, 22.921], [9.073, 3.174, 13.012], [8.38, 7.316, 22.918], [1.584, 0.905, 19.271], [10.271, 10.222, 19.737], [1.298, 8.273, 16.446], [4.881, 2.069, 22.915], [4.88, 3.534, 21.526], [4.618, 10.382, 18.848], [3.272, 4.735, 19.699], [10.131, 8.469, 23.353], [3.391, 9.871, 17.072], [8.871, 6.364, 19.121], [6.629, 8.471, 23.34], [4.458, 6.428, 19.26], [4.881, 7.321, 22.91], [3.407, 1.584, 18.889], [6.629, 3.221, 23.35], [6.543, 10.031, 19.693], [1.377, 3.532, 21.525], [10.128, 6.027, 23.289], [8.387, 8.781, 21.528], [9.996, 9.261, 16.909], [10.126, 4.651, 21.818], [10.127, 3.219, 23.346], [10.411, 4.307, 16.024], [10.072, 4.873, 19.749], [8.702, 4.142, 14.692], [3.127, 4.652, 21.818], [9.141, 7.908, 15.807], [3.134, 8.47, 23.34], [10.645, 6.427, 15.818], [10.134, 0.778, 23.298], [2.081, 4.1, 15.16], [0.943, 2.862, 18.658], [3.128, 3.22, 23.346], [3.134, 9.903, 21.815], [8.386, 0.805, 21.34], [4.882, 6.056, 21.333], [0.035, 6.37, 17.905], [1.379, 2.067, 22.918], [3.135, 0.779, 23.282], [0.666, 0.448, 17.452], [2.329, 4.514, 17.089], [6.742, 5.198, 19.587], [8.404, 10.584, 19.213], [6.631, 4.652, 21.82], [8.377, 3.527, 21.526], [1.378, 7.318, 22.917], [8.695, 1.801, 18.245], [8.076, 10.196, 17.064], [8.378, 6.055, 21.337], [1.442, 5.032, 18.815], [5.133, 5.461, 17.634], [2.869, 9.827, 19.738], [1.376, 0.809, 21.337], [8.249, 0.059, 13.22], [6.637, 9.904, 21.815], [7.219, 1.55, 16.656], [2.093, 10.545, 15.288], [6.917, 8.114, 16.907], [3.124, 8.113, 17.042], [3.113, 2.151, 12.496], [4.974, 5.991, 13.446], [8.273, 7.857, 13.686], [2.119, 8.176, 12.014], [6.716, 4.344, 14.531], [5.553, 0.996, 17.519], [6.172, 1.812, 14.852], [4.169, 3.135, 17.645], [7.752, 5.974, 12.266], [8.788, 8.341, 18.604], [7.834, 5.839, 17.409], [7.133, 1.74, 12.188], [6.047, 5.066, 12.303], [1.672, 5.964, 14.736], [9.357, 5.929, 14.344]]}, "run_times": ["melt and quench of 2 cells with the learned potential PET-MAD, 64 runs (162 atoms): 3,599 to 6,695 s each on 4 vCPUs (AMD EPYC, Intel Xeon).", "r²SCAN relaxation, 128 runs (162 atoms): 122 to 796 s each on 16 vCPUs (AMD EPYC, Intel Xeon).", "HSE06 single point, 4 runs (162 atoms): 448 to 781 s each on 16 vCPUs (AMD EPYC, Intel Xeon)."]}